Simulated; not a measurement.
{"formula": "Sr3Ir2O7", "space_group": "I4/mmm", "property": "relaxed structure and formation energy", "method": {"name": "r²SCAN", "program": "Our DFT code, and our DFT code for spin–orbit coupling, in r²SCAN's locally collinear form", "known_error": "On oxides and halides in our tests, it missed measured formation enthalpies by 0.07 eV per atom and volumes by 1% on average. Its competing phases and elements may have used any of our builds. Put on one zero, their energies agreed within 0.13 meV per atom in nine of ten, but about one magnetic run in fifty ended in another state."}, "notes": ["The values with spin–orbit coupling rest on a further run, with no atom moved and the spins started along c. All the others leave it out. In our tests on six compounds, our DFT code and VASP differed by 0.01 eV per atom on average in the coupling's effect on the formation energy.", "The hull is built from a list of measured and predicted phases of these elements, in the same method. Most of those were relaxed by a learned potential and then loosely by DFT, which in a few left the potential's cell as it was.", "In our tests the cohesive energies of 22 transition metals missed by 0.4 eV per atom on average, and a compound carries its elements' errors in proportion.", "The states at the Fermi level are averaged over about 0.1 eV.", "A label such as Sr1 counts that element's sites, in the structure's order.", "The formation energy is relative to fcc Sr (ferromagnetic in r²SCAN, unlike the real metal; the moments lower that metal by about 8 meV per Sr atom), fcc Ir and O₂ molecules.", "The relaxed crystal is itself among the listed phases, one from the Materials Project.", "Without a U, r²SCAN can turn an insulating oxide or halide with moments into a metal.", "The magnetic orders were compared without spin–orbit coupling, which is strong on Ir, and can change which is lowest.", "r²SCAN can give a metal moments that are too large, or that the real one lacks, and can choose the wrong order."], "caution": "Some of these results are doubtful; see the notes after them.", "values": {"formation_energy_eV_per_atom": -1.988, "energy_above_hull_meV_per_atom": 66, "cohesive_energy_eV_per_atom": 5.28, "band_gap_eV": 0.0, "states_at_fermi_level_per_eV_per_atom": 0.35, "unenhanced_sommerfeld_coefficient_mJ_per_K2_per_mol_of_atoms": 0.83, "density_g_per_cm3": 7.94, "volume_Å3_per_atom": 13.24, "magnetic_order": "antiferromagnetic", "kind_of_order_is_decided_in_this_method": false, "net_moment_μB_per_formula_unit": 0.0, "formation_energy_with_spin_orbit_eV_per_atom": -2.017, "band_gap_with_spin_orbit_eV": 0.0, "states_at_fermi_level_with_spin_orbit_per_eV_per_atom": 0.39, "dimensions_of_bonding": 3, "is_polar": false, "nearest_neighbours_Å": {"Ir–O": 1.96, "Sr–O": 2.43}, "neighbours": {"Sr1": "12 O (4 at 2.78 and 8 at 2.80 Å) [SrO₁₂ cuboctahedron]", "Sr2": "9 O (1 at 2.43, 4 at 2.68 and 4 at 2.79 Å)", "Ir": "6 O (4 at 1.96, 1 at 2.02 and 1 at 2.05 Å) [IrO₆ octahedron]", "O1": "2 Ir at 2.05 Å (180° apart) and 4 Sr at 2.78 Å", "O2": "1 Ir at 2.02 Å and 5 Sr (1 at 2.43 and 4 at 2.79 Å)", "O3": "2 Ir at 1.96 Å (177° apart) and 4 Sr (2 at 2.68 and 2 at 2.80 Å)"}, "shortest_distances_of_other_pairs_Å": {"Sr–Ir": 3.29, "Sr–Sr": 3.81, "Ir–Ir": 3.92}, "lowest_mixture_of_other_formulas": [{"formula": "Sr7Ir4O15", "space_group": "P2_1", "share_of_atoms": 0.722, "formation_energy_eV_per_atom": -2.135, "structure_is_by_analogy": true}, {"formula": "SrIrO3", "space_group": "Cmcm", "share_of_atoms": 0.278, "formation_energy_eV_per_atom": -1.845, "structure_is_by_analogy": true}], "energy_above_that_mixture_meV_per_atom": 66}, "measured": ["Measured: band gap 0.13 eV (single crystal, scanning tunnelling spectroscopy)."], "structure": {"cell": {"a": 3.925, "c": 20.625}, "sites": [["Sr", "2a", 0, 0, 0], ["Sr", "4e", 0, 0, 0.1849], ["Ir", "4e", 0, 0, 0.4005], ["O", "2b", 0, 0, 0.5], ["O", "4e", 0, 0, 0.3026], ["O", "8g", 0, 0.5, 0.0967]], "relaxed_in": "r²SCAN", "before_relaxation": {"source": "a calculated one from the Materials Project", "space_group": "C2/m", "cell": {"a": 5.499, "b": 5.804, "c": 10.713, "beta": 104.17}, "sites": [["Sr", "2a", 0, 0, 0], ["Sr", "4i", 0.1949, 0, 0.37], ["Ir", "4i", 0.3975, 0, 0.8034], ["O", "2b", 0, 0.5, 0], ["O", "4i", 0.304, 0, 0.608], ["O", "8j", 0.1098, 0.2198, 0.8055]]}}, "notes_on_the_results": {"notes": ["DFT reaches this structure both by itself and after a learned potential has taken the relaxation's first steps. No distortion of lower symmetry was looked for, except any that an order of spins or orbitals brings, so the crystal may be unstable against one.", "The crystal's relaxation began in space group C2/m with 12 atoms in the primitive cell, and ended within 0.03 Å of the higher symmetry of space group I4/mmm.", "Through its 12 O, Sr1 shares faces with 6 Sr and 8 Ir, and corners with 12 Sr. Through its 9 O, Sr2 shares faces with 5 Sr and 4 Ir, edges with 4 Sr, and corners with 8 Sr and 1 Ir. Through its 6 O, Ir shares faces with 8 Sr, and corners with 1 Sr and 5 Ir (Ir–O–Ir 177 to 180°).", "Another structure of this formula, one from the Materials Project in space group Ccce, lies 36 meV per atom below the crystal. That structure has a formation energy of −2.024 eV per atom and 13.3 Å³ per atom, and is listed with 24 atoms in its primitive cell. On its own mesh of k-points, that structure's gap is zero in r²SCAN (a full calculation may find another magnetic order, and a gap that differs by about 1 eV).", "The magnetic order is undecided, since the lowest states are too close to rank with confidence.", "Spin–orbit coupling takes its largest spin moment from 0.43 to 0.24 μB.", "The run with the coupling was started afresh, and also from larger moments. The starts ended within 0.1 meV per atom of each other, and the first is given.", "With spin–orbit coupling, Ir's spin density can point many ways within each atom, and r²SCAN has no unique form for that. The run with it takes the locally collinear form, which follows the spin's direction at each point. The gap and Ir's spin can depend strongly on that choice, and on the code. The projected form, which is our DFT code's default and takes only the spin along one axis, tends to give narrower gaps, and the multicollinear form wider ones. None is known to be the most accurate. We haven't tested this form's energies or densities of states against another code."]}, "run_times": {"relaxation_and_ground_state": ["The learned potential PET-MAD, first guess at the structure, which DFT may not use (12 atoms): 21 s on 4 vCPUs (Intel Xeon).", "Our DFT code, r²SCAN single point, 6 runs (12 atoms): from 11 s (64 k-points, spin-polarised) to 20 s (128 k-points, spin-polarised, light settings) on 4 vCPUs, summing to 90 s.", "Our DFT code, r²SCAN single point, 13 runs (spin-polarised): from 6 s (12 atoms, 180 k-points, light settings) to 27 s (48 atoms, 48 k-points, light settings) on 16 vCPUs (AMD EPYC), summing to 2.4 min.", "Our DFT code, r²SCAN relaxation, 6 runs (12 atoms): from 11 s (98 k-points, spin-polarised, 7 steps) to 37 s (300 k-points, spin-polarised, 8 steps) on 16 vCPUs (AMD EPYC), summing to 2.4 min.", "Our DFT code, r²SCAN single point with band energies (12 atoms, 675 k-points, bands at 157 k-points, spin-polarised): 30 s on 16 vCPUs (AMD EPYC).", "Our DFT code, r²SCAN single point (12 atoms, 144 k-points, with the density of states on a finer mesh, spin-polarised): 2.0 min on 4 vCPUs (Intel Xeon).", "Our DFT code, r²SCAN+SOC single point, 2 runs (12 atoms, 144 k-points, with the density of states on a finer mesh): 4.1 to 5.8 min each on 4 vCPUs (Intel Xeon).", "Together these used 2.3 vCPU-hours."]}}